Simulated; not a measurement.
{"formula": "Rb2Hg3ZnF12", "space_group": "R-3m", "property": "relaxed structure and formation energy", "method": {"name": "r²SCAN", "program": "dft", "known_error": "On oxides and halides in our tests, it missed measured formation enthalpies by 0.07 eV per atom and volumes by 1% on average. Its competing phases and elements may have used any of our builds. Put on one zero, their energies agreed within 0.13 meV per atom in nine of ten, but about one magnetic run in fifty ended in another state."}, "notes": ["The values with spin–orbit coupling rest on a further run, with no atom moved and the spins started along c. All the others leave it out.", "The hull is built from a list of measured and predicted phases of these elements, in the same method. Most of those were relaxed by a learned potential and then loosely by DFT, which in a few left the potential's cell as it was.", "The states at the Fermi level are averaged over about 0.1 eV.", "A label such as F1 counts that element's sites, in the structure's order.", "The formation energy is relative to bcc Rb, solid Hg, hcp Zn and F₂ molecules.", "Our list of phases has no other structure of this formula, so none was compared.", "Without a U, r²SCAN can turn an insulating oxide or halide with moments into a metal.", "r²SCAN can give a metal moments that are too large, or that the real one lacks, and can choose the wrong order."], "caution": "Some of these results are doubtful; see the notes after them.", "structure": {"cell": {"a": 7.959, "c": 18.744}, "sites": [["Rb", "6c", 0, 0, 0.3381], ["Hg", "9d", 0.5, 0, 0.5], ["Zn", "3a", 0, 0, 0], ["F", "18h", 0.1198, 0.8802, 0.9431], ["F", "18h", 0.1286, 0.8714, 0.2095]], "relaxed_in": "r²SCAN", "before_relaxation": {"source": "a calculated one from the Alexandria database", "space_group": "R-3m", "cell": {"a": 8.056, "c": 19.077}, "sites": [["Rb", "6c", 0, 0, 0.3415], ["Hg", "9d", 0.5, 0, 0.5], ["Zn", "3a", 0, 0, 0], ["F", "18h", 0.1211, 0.8789, 0.944], ["F", "18h", 0.1305, 0.8695, 0.2093]]}}, "values": {"formation_energy_eV_per_atom": -1.919, "energy_above_hull_meV_per_atom": 64, "cohesive_energy_eV_per_atom": 2.75, "band_gap_eV": 0.0, "states_at_fermi_level_per_eV_per_atom": 0.26, "unenhanced_sommerfeld_coefficient_mJ_per_K2_per_mol_of_atoms": 0.61, "density_g_per_cm3": 5.16, "volume_Å3_per_atom": 19.04, "magnetic_order": "antiferromagnetic", "kind_of_order_is_decided_in_this_method": false, "net_moment_μB_per_formula_unit": 0.0, "formation_energy_with_spin_orbit_eV_per_atom": -1.92, "band_gap_with_spin_orbit_eV": 0.0, "states_at_fermi_level_with_spin_orbit_per_eV_per_atom": 0.27, "dimensions_of_bonding": 3, "is_polar": false, "nearest_neighbours_Å": {"Zn–F": 1.97, "Hg–F": 2.16, "Rb–F": 2.99}, "neighbours": {"Rb": "9 F (3 at 2.99, 3 at 3.16 and 3 at 3.60 Å) [6 more F at 4.15 Å]", "Hg": "6 F (2 at 2.16 and 4 at 2.24 Å) [HgF₆ octahedron, angles 81 to 99°]", "Zn": "6 F at 1.97 Å [ZnF₆ octahedron, angles 87 to 93°]", "F1": "1 Zn at 1.97 Å, 1 Hg at 2.16 Å (Zn–F–Hg 140°) and 1 Rb at 3.16 Å", "F2": "2 Hg at 2.24 Å (126° apart) and 2 Rb at 2.99 and 3.60 Å"}, "shortest_distances_of_other_pairs_Å": {"Hg–Zn": 3.88, "Rb–Hg": 3.95, "Hg–Hg": 3.98}, "lowest_mixture_of_other_formulas": [{"formula": "RbHgF4", "space_group": "C2/c", "share_of_atoms": 0.667, "formation_energy_eV_per_atom": -1.924, "structure_is_from": "Alexandria"}, {"formula": "HgF2", "space_group": "Fm-3m", "share_of_atoms": 0.167, "formation_energy_eV_per_atom": -1.614, "structure_is_from": "the Materials Project"}, {"formula": "ZnF2", "space_group": "P4_2/mnm", "share_of_atoms": 0.167, "formation_energy_eV_per_atom": -2.591, "structure_is_from": "the Materials Project"}], "energy_above_that_mixture_meV_per_atom": 64}, "notes_on_the_results": {"notes": ["DFT reaches this structure both by itself and after a learned potential has taken the relaxation's first steps. No distortion of lower symmetry was looked for, except any that an order of spins or orbitals brings, so the crystal may be unstable against one.", "Through its 6 F, Hg shares corners with 4 Hg (Hg–F–Hg 126°) and 2 Zn. Through its 6 F, Zn shares corners with 6 Hg. That count leaves out Rb.", "The magnetic order is undecided, since the lowest states are too close to rank with confidence.", "Its Fermi level lies about 0.3 eV below a gap of about 2.7 eV, with 4 holes between them for every 36 atoms."]}, "run_times": {"relaxation_and_ground_state": ["The learned potential PET-MAD, first guess at the structure, which DFT may not use (18 atoms): 9 s on 4 vCPUs (Intel Xeon).", "r²SCAN single point, 3 runs (18 atoms): from 15 s (108 k-points, light settings) to 24 s (3×3×3 k-mesh, spin-polarised) on 4 vCPUs (Intel Xeon), summing to 63 s.", "r²SCAN single point, 11 runs (spin-polarised): from 8 s (18 atoms, 98 k-points, light settings) to 77 s (36 atoms, 54 k-points, light settings) on 16 vCPUs (Intel Xeon), summing to 5.8 min.", "r²SCAN relaxation, 3 runs (spin-polarised): from 20 s (18 atoms, 50 k-points, 4 steps) to 29 s (18 atoms, 5×5×5 k-mesh, 6 steps) on 16 vCPUs, summing to 74 s.", "r²SCAN single point with band energies (36 atoms, 200 k-points, bands at 56 k-points, spin-polarised): 98 s on 16 vCPUs (Intel Xeon).", "r²SCAN single point with density of states (36 atoms, 32 k-points, 256-point k-mesh for the density of states, spin-polarised): 48 s on 16 vCPUs (Intel Xeon).", "r²SCAN+SOC single point with density of states (36 atoms, 32 k-points, 256-point k-mesh for the density of states): 3.4 min on 16 vCPUs (Intel Xeon).", "Together these used 3.5 vCPU-hours."]}}